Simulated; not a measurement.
{"material": "amorphous SiO₂/largely crystalline HfO₂ with an oxide layer of 50% Hg and 50% Zr", "family": "dipole layers between amorphous silica and largely crystalline hafnia", "design": {"dopant": "Zr", "codopant": "Hg", "share": 50}, "added_cations_1e14_per_cm2": {"Hg": 3.63, "Zr": 3.63}, "method": "Learned potentials made this structure. NEP89 quenched the two films, and PET-MAD relaxed them, and then, with every mass set to 25 u, melted the middle of the stack at 5000 K, held it at 3200 K for 4.5 ps, cooled it to 1400 K in 9 ps and then to 100 K, and relaxed it. r²SCAN at 500 eV (PAW, Γ point, dipole correction) then relaxed it for up to 12 steps, towards 0.12 eV/Å. Atoms tagged 0 stayed where the potentials put them, and those tagged 2 moved as one body. The undoped stacks' and crystalline oxides' values were calculated beforehand in the DFT code, with the same PAW files. A threshold shift is the vacuum step of a blank, which is the same stack with a layer of HfO₂, less this stack's.", "check_against_measurements": "This method missed its check: for six elements, differences between mean shifts were 0.32 V off, where 0.25 was allowed and predicting no change gives 0.44. That supports a large change's direction, and not its size. The other quantities are unchecked. No measured shift was compared for Hg. No measured shift was compared for Zr.", "limits": "There is no silicon channel, gate metal or fixed charge, and the layer was put at the interface by hand. The potentials have no explicit long-range electrostatics. PET-MAD's energies favour large dipoles more than r²SCAN's do, so it probably exaggerates differences between layers. The slab's free faces can set its gap. The melt's height is fixed by an assumed volume for each oxide, which the added thickness mostly repeats.", "note": "This is one small glass. Its step scatters from glass to glass by 0.6 to 1.2 V, depending on the layer, so only the mean of many is a prediction. A state's shares are as the DFT code divides it among the atoms, and another division would give other shares.", "zero_of_the_shifts": "The blank only adds HfO₂ to HfO₂, which should shift nothing, yet its vacuum step lies 0.26 ± 0.05 V from that of the stack with no layer, for an unknown cause. So the zero of these shifts is unsure by about that much, and those from the blank were mostly more negative than the measured ones.", "r2SCAN": {"vacuum_step_hafnia_less_silica_eV": -0.554, "slab_gap_eV": 0.501, "highest_filled_state_shares": {"O": 0.94, "Si": 0.0, "Hf": 0.04, "Hg": 0.0, "Zr": 0.02}, "lowest_empty_state_shares": {"O": 0.44, "Si": 0.01, "Hf": 0.02, "Hg": 0.52, "Zr": 0.01}, "threshold_shift_V": -0.5, "largest_force_left_eV_per_angstrom": 0.979, "dopants": {"Hg": {"effective_coordination_number": 2.28, "oxygen_bond_angstrom": 2.084, "share_of_its_oxygens_on_Si": 0.33, "share_of_its_oxygens_on_Hf": 0.78}, "Zr": {"effective_coordination_number": 4.98, "oxygen_bond_angstrom": 2.09, "share_of_its_oxygens_on_Si": 0.33, "share_of_its_oxygens_on_Hf": 0.67}}, "Si_O_Si_bridges": 42, "oxygens_on_one_Si": 12, "O_O_bonds": 0}, "structure_from_the_learned_potentials": {"cell_angstrom": [10.5, 10.5, 29.0], "elements": "O Si O O O Si Si Si Si O O Si O O Si O O Si O O O Si O O O O O Si Si Si O O O O O Si O Si O Si O O O Si Si O O O Si Si O O Si O Si O O O O O O Si O O Si O O O O O O Si Hf O O Hf O Hf O Hf O O Hf O Hf O O O O O Hf Hf Hf O O Hf O O O Hf O Hf O Hf O O O O Hf Hf Hf Hf O Hf O O O Hf O O O O O Hf O Hf O O O O Hf O O O O Hf O O O O O Hf O O Hg O Zr O O O O O Zr O O O Zr O O Hg Zr Hg Hg O", "tags": "00010110100001111010110111100011010001011100000110011110100001100101011122221121112222111111222122112222111122111222211221212211111221112122221111111111111111111111", "positions_angstrom": [[9.705, 2.914, 5.177], [5.353, 4.503, 6.588], [2.316, 9.972, 5.701], [6.298, 3.292, 10.274], [0.91, 6.389, 7.517], [8.055, 0.623, 15.84], [5.758, 9.137, 10.879], [0.956, 6.766, 5.918], [1.502, 7.005, 11.464], [6.154, 0.969, 7.783], [7.594, 1.298, 5.615], [10.492, 2.656, 8.327], [0.578, 3.699, 7.232], [8.761, 6.582, 10.484], [4.884, 2.591, 10.714], [1.453, 7.277, 9.86], [2.242, 10.121, 10.091], [9.18, 1.547, 5.953], [6.201, 9.57, 12.358], [6.654, 5.392, 6.208], [10.293, 3.305, 13.997], [2.916, 9.423, 11.395], [1.204, 1.643, 8.705], [8.693, 8.101, 12.66], [8.45, 5.483, 13.047], [4.232, 8.52, 10.929], [7.805, 10.472, 14.4], [7.882, 5.614, 7.214], [3.874, 9.891, 6.238], [2.011, 6.292, 8.703], [9.814, 2.792, 9.841], [6.298, 6.022, 9.921], [5.508, 2.968, 6.07], [3.971, 3.851, 11.106], [10.183, 0.298, 5.604], [0.75, 9.684, 6.167], [4.953, 0.424, 5.535], [7.534, 7.035, 9.541], [9.308, 1.839, 7.552], [2.531, 4.508, 11.054], [10.121, 0.12, 10.023], [1.485, 3.66, 11.915], [0.666, 5.363, 5.095], [6.073, 1.426, 6.217], [3.725, 6.947, 6.4], [9.153, 5.271, 6.369], [5.13, 4.514, 8.209], [2.118, 4.841, 9.478], [0.939, 2.614, 13.062], [10.303, 4.247, 5.91], [4.221, 5.457, 5.943], [8.187, 1.239, 11.494], [0.998, 0.091, 9.152], [6.927, 8.406, 10.057], [6.322, 4.538, 9.3], [3.804, 10.355, 7.802], [3.326, 10.345, 12.61], [2.442, 7.147, 5.464], [4.506, 8.368, 6.163], [0.769, 9.697, 7.8], [0.193, 8.203, 5.701], [9.078, 6.626, 12.107], [5.625, 10.423, 9.978], [7.91, 7.113, 7.864], [4.909, 0.551, 8.752], [0.193, 6.406, 12.144], [7.689, 4.542, 8.435], [4.224, 1.878, 9.406], [3.37, 6.848, 7.997], [1.816, 8.44, 12.09], [2.11, 1.987, 13.967], [9.643, 1.46, 10.862], [0.927, 6.629, 23.467], [0.918, 2.627, 21.898], [0.927, 5.152, 22.083], [4.425, 1.375, 23.479], [4.544, 1.462, 17.921], [3.051, 0.105, 18.57], [2.676, 5.479, 23.899], [0.798, 2.294, 19.705], [5.878, 6.574, 19.273], [9.143, 1.497, 19.298], [6.174, 4.038, 22.373], [6.177, 0.227, 23.905], [0.923, 1.372, 23.478], [7.923, 10.406, 22.084], [5.058, 1.36, 14.76], [2.998, 1.488, 19.968], [1.061, 8.596, 17.824], [1.24, 3.325, 18.115], [5.779, 2.199, 16.442], [4.804, 2.527, 19.69], [7.925, 6.628, 23.469], [4.421, 7.876, 21.891], [0.925, 10.407, 22.077], [8.486, 3.978, 14.389], [2.674, 2.669, 23.853], [7.92, 2.628, 21.893], [1.149, 9.814, 14.747], [0.748, 10.128, 16.714], [6.177, 7.918, 23.846], [7.924, 1.377, 23.477], [4.426, 10.403, 22.09], [2.675, 4.037, 22.377], [4.435, 4.231, 18.332], [0.189, 1.5, 12.123], [4.428, 9.011, 18.151], [9.376, 0.168, 16.594], [6.174, 9.29, 22.374], [9.674, 9.293, 22.363], [1.07, 7.594, 19.517], [2.533, 4.756, 18.632], [7.83, 2.223, 15.717], [4.425, 6.623, 23.474], [2.668, 7.921, 23.844], [9.667, 2.673, 23.855], [7.92, 7.878, 21.884], [6.29, 5.149, 17.689], [2.89, 6.577, 19.633], [9.676, 5.483, 23.897], [4.424, 5.152, 22.084], [7.088, 3.078, 13.403], [9.675, 7.924, 23.834], [4.501, 7.855, 19.833], [4.421, 2.624, 21.894], [2.673, 9.289, 22.369], [9.261, 9.277, 20.216], [1.069, 0.612, 18.537], [6.493, 1.354, 19.894], [7.949, 5.285, 18.895], [7.928, 7.3, 19.744], [9.676, 0.229, 23.895], [6.175, 5.477, 23.897], [4.688, 9.192, 15.179], [2.499, 3.87, 20.332], [7.95, 3.146, 19.71], [2.67, 0.226, 23.898], [6.142, 3.922, 20.374], [7.924, 5.156, 22.082], [0.927, 7.878, 21.88], [6.172, 2.669, 23.848], [9.673, 4.04, 22.378], [6.831, 3.112, 17.989], [6.832, 0.225, 16.913], [5.442, 5.433, 14.316], [2.699, 5.965, 11.761], [7.851, 10.379, 19.288], [6.261, 9.032, 20.307], [9.818, 3.733, 20.286], [9.828, 6.789, 19.844], [8.161, 5.008, 16.138], [1.091, 6.044, 18.004], [5.803, 8.751, 16.716], [7.66, 8.548, 18.17], [5.919, 6.808, 16.572], [2.704, 9.135, 20.153], [3.274, 0.388, 14.509], [5.494, 4.086, 15.92], [2.669, 0.266, 16.532], [9.829, 5.446, 17.228], [6.79, 1.171, 12.939], [5.658, 7.79, 13.446], [10.127, 9.121, 13.626], [5.144, 1.658, 11.952]]}, "structure_after_r2SCAN": {"cell_angstrom": [10.5, 10.5, 29.0], "elements": "O Si O O O Si Si Si Si O O Si O O Si O O Si O O O Si O O O O O Si Si Si O O O O O Si O Si O Si O O O Si Si O O O Si Si O O Si O Si O O O O O O Si O O Si O O O O O O Si Hf O O Hf O Hf O Hf O O Hf O Hf O O O O O Hf Hf Hf O O Hf O O O Hf O Hf O Hf O O O O Hf Hf Hf Hf O Hf O O O Hf O O O O O Hf O Hf O O O O Hf O O O O Hf O O O O O Hf O O Hg O Zr O O O O O Zr O O O Zr O O Hg Zr Hg Hg O", "tags": "00010110100001111010110111100011010001011100000110011110100001100101011122221121112222111111222122112222111122111222211221212211111221112122221111111111111111111111", "positions_angstrom": [[9.705, 2.914, 5.177], [5.353, 4.503, 6.588], [2.316, 9.972, 5.701], [6.294, 3.253, 10.232], [0.91, 6.389, 7.517], [8.133, 1.212, 15.76], [5.76, 9.199, 10.919], [0.956, 6.766, 5.918], [1.538, 7.033, 11.492], [6.154, 0.969, 7.783], [7.594, 1.298, 5.615], [10.492, 2.656, 8.327], [0.578, 3.699, 7.232], [8.837, 6.798, 10.418], [4.879, 2.587, 10.695], [1.458, 7.25, 9.887], [2.233, 10.094, 10.088], [9.18, 1.547, 5.953], [6.308, 9.665, 12.367], [6.654, 5.392, 6.208], [10.297, 3.703, 13.802], [2.918, 9.493, 11.437], [1.204, 1.643, 8.705], [8.93, 8.472, 12.528], [8.244, 5.967, 12.933], [4.25, 8.586, 11.032], [7.762, 10.806, 14.476], [7.882, 5.614, 7.214], [3.874, 9.891, 6.238], [2.011, 6.292, 8.703], [9.817, 2.84, 9.826], [6.388, 5.97, 10.008], [5.508, 2.968, 6.07], [4.05, 3.917, 11.144], [10.183, 0.298, 5.604], [0.75, 9.684, 6.167], [4.953, 0.424, 5.535], [7.54, 7.077, 9.522], [9.308, 1.839, 7.552], [2.586, 4.558, 10.985], [10.145, 0.169, 10.071], [1.451, 3.737, 11.695], [0.666, 5.363, 5.095], [6.073, 1.426, 6.217], [3.725, 6.947, 6.4], [9.153, 5.271, 6.369], [5.13, 4.514, 8.209], [2.228, 4.846, 9.416], [0.919, 2.854, 12.954], [10.303, 4.247, 5.91], [4.221, 5.457, 5.943], [8.181, 1.316, 11.461], [0.995, 0.092, 9.153], [6.824, 8.387, 10.048], [6.333, 4.522, 9.287], [3.804, 10.355, 7.802], [3.268, 10.519, 12.573], [2.442, 7.147, 5.464], [4.506, 8.368, 6.163], [0.769, 9.697, 7.8], [0.193, 8.203, 5.701], [9.145, 6.955, 12.02], [5.631, 10.483, 10.015], [7.91, 7.113, 7.864], [4.909, 0.551, 8.752], [0.196, 6.476, 12.168], [7.689, 4.542, 8.435], [4.188, 1.87, 9.422], [3.37, 6.848, 7.997], [1.872, 8.453, 12.137], [2.165, 2.37, 13.823], [9.653, 1.532, 10.858], [1.204, 7.651, 23.133], [1.196, 3.649, 21.565], [1.204, 6.174, 21.749], [4.702, 2.397, 23.145], [4.632, 2.458, 17.692], [3.151, 1.066, 18.326], [2.954, 6.5, 23.565], [1.025, 3.339, 19.383], [5.96, 7.815, 18.274], [9.349, 2.505, 19.023], [6.451, 5.06, 22.039], [6.454, 1.249, 23.571], [1.2, 2.394, 23.145], [8.2, 11.428, 21.751], [5.261, 2.045, 14.616], [3.117, 2.422, 19.749], [1.52, 9.714, 17.755], [1.524, 4.428, 17.84], [5.908, 3.046, 16.256], [4.931, 3.536, 19.453], [8.202, 7.65, 23.136], [4.698, 8.898, 21.557], [1.202, 11.429, 21.743], [8.542, 4.428, 14.308], [2.951, 3.691, 23.519], [8.197, 3.65, 21.559], [1.25, 10.264, 14.67], [0.912, 11.02, 16.482], [6.454, 8.94, 23.513], [8.201, 2.399, 23.143], [4.703, 11.425, 21.756], [2.952, 5.058, 22.043], [4.748, 5.18, 17.661], [0.132, 1.654, 12.169], [4.596, 10.079, 17.908], [9.463, 0.902, 16.547], [6.452, 10.312, 22.041], [9.951, 10.315, 22.029], [1.359, 8.543, 19.327], [2.903, 5.796, 18.24], [7.957, 2.768, 15.351], [4.702, 7.645, 23.14], [2.946, 8.943, 23.51], [9.944, 3.694, 23.521], [8.198, 8.9, 21.55], [6.66, 6.046, 17.147], [3.187, 7.538, 19.35], [9.953, 6.505, 23.563], [4.701, 6.174, 21.75], [7.211, 3.533, 12.986], [9.952, 8.945, 23.5], [4.707, 8.871, 19.518], [4.698, 3.646, 21.56], [2.95, 10.311, 22.035], [9.547, 10.285, 19.866], [1.233, 1.745, 18.144], [6.692, 2.381, 19.593], [8.077, 6.336, 18.58], [8.195, 8.279, 19.405], [9.953, 1.25, 23.561], [6.452, 6.499, 23.564], [4.948, 9.886, 15.127], [3.055, 4.881, 19.937], [8.159, 4.156, 19.402], [2.947, 1.248, 23.564], [6.32, 4.957, 19.989], [8.201, 6.177, 21.748], [1.204, 8.899, 21.546], [6.449, 3.691, 23.514], [9.95, 5.062, 22.044], [7.138, 4.052, 17.566], [6.904, 1.104, 16.884], [5.956, 5.322, 13.011], [2.742, 5.981, 11.765], [8.097, 11.408, 19.019], [6.559, 9.929, 19.938], [10.042, 4.764, 19.936], [10.068, 7.798, 19.5], [8.604, 5.681, 15.917], [1.406, 7.108, 17.706], [6.072, 9.532, 16.718], [8.004, 9.478, 17.799], [6.41, 7.618, 15.79], [2.985, 10.102, 19.896], [3.558, 0.905, 14.356], [6.172, 4.876, 15.228], [2.842, 1.125, 16.231], [10.245, 6.36, 16.886], [6.873, 1.524, 12.952], [6.435, 8.235, 13.822], [10.322, 9.449, 13.586], [5.147, 1.72, 11.993]]}, "run_times": ["melt and quench of 2 cells with the learned potential PET-MAD, 64 runs (164 atoms): 2,432 to 6,068 s each on 4 vCPUs (AMD EPYC, Intel Xeon).", "r²SCAN relaxation, 117 runs (164 atoms): 139 to 2,108 s each on 16 vCPUs (AMD EPYC, Intel Xeon).", "HSE06 single point, 2 runs (164 atoms): 415 to 482 s each on 16 vCPUs (AMD EPYC)."]}